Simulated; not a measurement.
{"formula": "LaNiCuIn2", "space_group": "P4/nmm", "property": "optical response and colour of a metal", "method": {"name": "r²SCAN", "program": "dft", "known_error": "In our tests on 21 metals, its reflectance near 633 nm missed the measured one by 4 percentage points in the median, but by 19 to 28 in copper, TiN and AuAl₂, and in an earlier test by 38 in VN."}, "notes": ["The spectrum is that of independent particles, without local fields or spin–orbit coupling. The free electrons' damping isn't calculated, but taken as 0.1 eV. The transitions between bands are smeared by 0.1 eV, and their lifetimes, which would smooth peaks and dips, are left out.", "A reflectance is a flat surface's at normal incidence, and the colour is that of its mirror reflection in daylight. They and ε are means over polarisations. The film is free-standing and has that mean ε, and the sunlight is AM1.5G. The sphere is far smaller than the wavelength, and a value for a range is a mean over photon energy. The dip is the lowest clear local minimum from 390 to 750 nm, and its place is only rough.", "r²SCAN puts the filled d bands of Cu too high, so any transitions from them begin too low, in a true metal by some tenths of an eV. r²SCAN misplaces the f levels of La, so the transitions from or to them are unreliable.", "The lowest plasmon is taken as the first energy at which ε₁ rises through zero with an ε₂ under 2, or under 5 if that zero is sharp. The strongest peak of energy loss can lie far higher. Over 8 eV ε₁ often grazes zero, so the plasmon can be many eV wide, and another zero could have counted. Its energy hasn't been tested against measurement."], "structure": {"origin_choice": 2, "cell": {"a": 4.575, "c": 10.049}, "sites": [["La", "2c", 0.25, 0.25, 0.24], ["Ni", "2c", 0.25, 0.25, 0.6232], ["Cu", "2a", 0.75, 0.25, 0], ["In", "2b", 0.75, 0.25, 0.5], ["In", "2c", 0.25, 0.25, 0.8712]], "relaxed_in": "r²SCAN", "starting_structure": "a calculated one from the Open Quantum Materials Database"}, "values": {"unscreened_plasma_energy_of_free_electrons_eV": 4.52, "least_unscreened_plasma_energy_over_polarisations_eV": 3.65, "polarisation_of_plasmon_and_onset": "across c", "lowest_plasmon_eV": 11.75, "interband_onset_eV": null, "reflectance_percent": {"450 nm": 48, "550 nm": 53, "633 nm": 53, "650 nm": 54}, "permittivity_at_633_nm": {"ε1": -3.2, "ε2": 14}, "dip_in_reflectance": {"wavelength_nm": 390, "reflectance_percent": 35}, "interband_ε2": {"0.5 eV": 59, "0.75 eV": 39, "1 eV": 32, "1.25 eV": 22, "1.5 eV": 16, "2 eV": 13, "3 eV": 7.3, "5 eV": 6.9}, "plasmonic_quality_−ε1/ε2_at_633_nm": 0.23, "colour_CIELAB": {"L*": 78, "a*": -4, "b*": 5, "C*": 6}, "sunlight_absorbed_by_an_opaque_piece_percent": 40, "daylight_through_a_10_nm_film_percent": 31, "width_of_hyperbolic_range_eV": 0.0, "absorption_of_a_small_sphere_in_water_um2_per_um3": {"400 to 700 nm": 24, "700 to 1350 nm": 6.6}, "mean_interband_ε2_from_800_to_2500_nm": 31}, "ground_state": {"method": "r²SCAN", "program": "dft", "energy_above_hull_meV_per_atom": 58, "magnetic_order": "none"}, "notes_on_the_results": {"notes": ["The free electrons' plasma energy is 4.52 eV (4.9 across c and 3.7 along c). The plasmon is given for light polarised across c, where the crystal conducts best. That polarisation's ε₁ first rises through zero at 3.01 eV, but with an ε₂ of 6.8 that is too damped to count as a plasmon. The lowest zero that is sharp, or has little loss, is the plasmon at 11.75 eV.", "Up to 8 eV, the mean ε₂ of the transitions between bands has local peaks of 11 at 4.1 eV and 8.7 at 5.3 eV. For light polarised across c, the ε₂ of the transitions between bands is already over 1 at 0.3 eV, the lowest energy that is looked at, so no onset is given. A clear window, in which it stays under 1 just above the plasmon, is looked for only where the plasmon lies under 5 eV.", "Between 0.5 and 5 eV, a small sphere of it in water absorbs with its most prominent peak at 4.77 eV, where its cross-section for each volume is 69 μm² per μm³ and ε is −2.1 + 6.7i for the polarisation that absorbs most. The sphere's plasmon needs ε₁ near −3.5 and a small ε₂.", "From 4.78 eV to 5.17 eV, ε₁ is negative for one polarisation and positive for another, and that is the widest of several such stretches. But to count as hyperbolic it has to be larger in size than ε₂ in both, and no such range is 0.05 eV wide. Within that stretch it comes nearest at 4.99 eV, where ε is −0.62 + 6.8i across c and 0.66 + 7.2i along c."]}, "run_times": {"this_property": ["r²SCAN single point with independent-particle optics (10 atoms, 294 k-points, 147-point k-mesh for the optics, 173 bands, k·p interpolation between the k-points): 2.1 min on 4 vCPUs (Intel Xeon)."]}}